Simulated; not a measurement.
{"formula": "TiSi", "space_group": "Pnma", "property": "dilute substitutional solute", "of": {"solute": "B", "on_the_site_of": "Si"}, "method": {"name": "r²SCAN supercell, relaxed in a fixed cell and corrected for its strain", "program": "dft", "known_error": "In pure non-magnetic metals, plain r²SCAN missed 22 measured heats of solution by 0.13 eV on average and up to 0.5, 32 changes of volume by 0.6 Å³ and up to 3.8, with transition metals' the worst, and 18 bindings with a vacancy by 0.07 eV and up to 0.2, and all three heats at saturation were 0.3 to 0.7 eV too high; no compound was checked."}, "notes": ["One atom of B took the place of one of Si in a supercell of 64 atoms that repeats every 10.0 Å, and the atoms were relaxed in the fixed cell.", "No site between the atoms was calculated, and B usually prefers one in a metal. Each relaxation kept its starting symmetry, so a lower form with less would have been missed. Zero-point motion and the entropy of vibrations are left out."], "values": {"replaces": "Si", "heat_of_solution_from_its_element_eV": -0.05, "chemical_potential_of_the_replaced_atom_for_that_heat_from_its_element_eV": -0.59, "heat_of_solution_at_saturation_eV": 1.12, "change_of_volume_Å3_per_solute_atom": -8.2}, "structure": {"cell": {"a": 6.508, "b": 3.631, "c": 4.99}, "sites": [["Ti", "4c", 0.1759, 0.25, 0.1284], ["Si", "4c", 0.044, 0.25, 0.6448]], "relaxed_in": "r²SCAN", "starting_structure": "a calculated one from the Materials Project"}, "ground_state": {"method": "r²SCAN", "program": "dft", "energy_above_hull_meV_per_atom": 0, "magnetic_order": "none"}, "notes_on_the_results": {"notes": ["Its heat of solution on Si is −0.05 eV, counted from α-rhombohedral B (space group R-3m), so dissolving it gives off heat. That is for the growth of the host that favours the solute most, with a chemical potential, counted from the element at 0 K, of −0.59 eV for Si, in equilibrium with solid Ti₅Si₄ from the Materials Project. At saturation the heat on Si is 1.12 eV, with chemical potentials, counted from the elements at 0 K, of −1.17 eV for B and −0.59 eV for Si, in equilibrium with solid Ti₅Si₄ from the Materials Project and solid TiB₂ from the Materials Project. The higher that is, the less dissolves there. The other elements' sites weren't calculated, and may be cheaper.", "Relaxing moves the nearest atoms: 2 Si by 0.12 Å inwards on average; 7 Ti by between 0.13 Å inwards and 0.01 Å outwards. By the cell's stress and the host's bulk modulus, each atom of B would shrink the crystal by 8.2 Å³, or 56% of a mean atom's volume. For the fixed cell's strain, 0.02 eV has been taken off its energy there. No moment was put on the solute."]}, "run_times": {"this_property": ["Choice of a supercell: 2 s on 16 vCPUs (Intel Xeon).", "r²SCAN single point, 3 runs (8 atoms, 1,152 k-points): 18 to 19 s each on 4 vCPUs (AMD EPYC), summing to 55 s.", "r²SCAN single point, 2 runs (64 atoms): 71 s (3×3×3 k-mesh, spin-polarised) and 2.9 min (144 k-points) on 16 vCPUs (AMD EPYC).", "r²SCAN relaxation in a fixed cell, 2 runs (64 atoms, 3×3×3 k-mesh): 51 s (4 steps) and 52 s (5 steps) on 16 vCPUs (AMD EPYC).", "Together these used 97 vCPU-minutes.", "Its runs, timed or not, include those on the perfect crystal, but not any shared ones behind its elements' energies and its competing phases."]}}